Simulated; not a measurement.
{"formula": "La4Sn2P", "space_group": "C2/m", "property": "orbital make-up of the electronic states", "method": {"name": "r²SCAN, with Löwdin's projections of the states", "program": "our DFT code", "known_error": "In our tests on 61 crystals, our DFT code and VASP agreed within 0.05 eV on a centre and 1 point on a share nine times in ten, but another choice of orbitals often changes a share by 10 to 60% of itself, and typically moves a centre by 0.1 eV, or by 0.3 for an early metal's d and 0.7 for a metal's p."}, "notes": ["Our DFT code projects the states on free atoms' orbitals, made orthogonal by Löwdin's method, and our own script averages over energy, so counts and shares are approximate.", "A shell's centre is the mean energy of the middle 80% of its filled states, over all its element's atoms, and its marks are the means around their 10% and 90% points. Its count includes its share of the bonds, so a formally empty shell has one too.", "Energies are from the Fermi level, and states are counted down to −12 eV, or −17 for La 5d, Sn 5s, Sn 5p and P 3p. A shell may have gaps between its marks, so its centre is a mean and needn't be a level. Weight in a distant band can pull a mark far out, and the centre too.", "Densities of states are of both spins, and are converged to about 5%, except beside narrow peaks and in dips. Those at the Fermi level are averaged over about 0.1 eV, so beside a steep edge they take in its tail.", "The rest of the states lies in shells that aren't named, such as most elements' outer s, or in no orbital, as between the atoms. Most metals' empty p shells aren't projected on, so their neighbours' counts and shares take in part of that weight.", "The d shell of La is wide enough to take in part of the neighbours' states, so its weight in the filled states and at the Fermi level can be too high.", "The f shell of La is empty in the free atom, so its count is mixed in from other states, and its weight in the filled states and at the Fermi level depends much on the projection.", "These states are calculated without spin–orbit coupling, which would split Sn 5p.", "The remaining notes are on the crystal's structure and ground state.", "r²SCAN can give a metal moments that are too large, or that the real one lacks, and can choose the wrong order."], "caution": "The crystal's structure or ground state is in some doubt; see the notes after the results.", "values": {"filled_shells": {"La 5d": {"electrons_per_atom": 2.1, "centre_eV": -1.76, "lower_mark_eV": null, "upper_mark_eV": -0.2}, "La 4f": {"electrons_per_atom": 0.1, "centre_eV": -1.49, "lower_mark_eV": -4.2, "upper_mark_eV": -0.2}, "Sn 5s": {"electrons_per_atom": 1.4, "centre_eV": -7.11, "lower_mark_eV": -8.1, "upper_mark_eV": -5.5}, "Sn 5p": {"electrons_per_atom": 2.9, "centre_eV": -1.75, "lower_mark_eV": -3.5, "upper_mark_eV": -0.8}, "P 3p": {"electrons_per_atom": 3.7, "centre_eV": -2.72, "lower_mark_eV": -3.3, "upper_mark_eV": -1.6}}, "states_at_the_fermi_level_per_eV_per_atom": 0.67, "mean_states_per_eV_per_atom_in_ranges_from_the_fermi_level": {"−1.5 to 0 eV": 0.7, "−0.3 to 0 eV": 0.69, "0 to 0.3 eV": 0.72, "0 to 1.5 eV": 0.94}, "shares_at_the_fermi_level_percent": {"La 5d": 76, "Sn 5p": 8, "La 4f": 6, "P 3p": 2, "Sn 5s": 1, "the rest": 8}, "states_at_the_fermi_level_per_eV_per_atom_of_its_element": {"La 5d": 0.9, "La 4f": 0.068, "Sn 5s": 0.013, "Sn 5p": 0.18, "P 3p": 0.096}}, "structure": {"cell": {"a": 12.403, "b": 4.654, "c": 9.165, "beta": 122.4}, "sites": [["La", "4i", 0.0887, 0, 0.3678], ["La", "4i", 0.329, 0, 0.9256], ["Sn", "4i", 0.3712, 0, 0.3384], ["P", "2a", 0, 0, 0]], "relaxed_in": "r²SCAN", "starting_structure": "a calculated one from the Alexandria database"}, "ground_state": {"method": "r²SCAN", "program": "our DFT code", "energy_above_hull_meV_per_atom": 74, "magnetic_order": "ferromagnetic", "kind_of_order_is_decided_in_this_method": false}, "notes_on_the_results": {"notes": ["Part of La 5d lies far down, among the s bands, which pull its lower mark down to −5.7 eV, so that isn't given as a value.", "Within 1.5 eV of the Fermi level the density of states, per eV and atom and averaged over about 0.1 eV, is highest (1.80) at the upper end of that range. Within 1.5 eV of the Fermi level it is lowest (0.52) at −0.45 eV.", "The remaining notes are on the crystal's structure and ground state.", "The magnetic order is undecided, since a rougher run with opposed spins, which are slight within the atomic spheres, ended near or below parallel spins and wasn't followed up."]}, "run_times": {"this_property": ["Our DFT code, r²SCAN single point with density of states (7 atoms, 9×9×9 k-mesh, 16×16×16 k-mesh for the density of states, spin-polarised): 3.9 min on 16 vCPUs (AMD EPYC)."]}}